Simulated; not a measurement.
{"formula": "AgScTe2", "space_group": "P-42_1m", "property": "orbital make-up of the electronic states", "method": {"name": "r²SCAN+rVV10, with Löwdin's projections of the states", "program": "our DFT code", "known_error": "In our tests on 61 crystals, our DFT code and VASP agreed within 0.05 eV on a centre and 1 point on a share nine times in ten, but another choice of orbitals often changes a share by 10 to 60% of itself, and typically moves a centre by 0.1 eV, or by 0.3 for an early metal's d and 0.7 for a metal's p."}, "notes": ["Our DFT code projects the states on free atoms' orbitals, made orthogonal by Löwdin's method, and our own script averages over energy, so counts and shares are approximate.", "A shell's centre is the mean energy of the middle 80% of its filled states, over all its element's atoms, and its marks are the means around their 10% and 90% points. Its count includes its share of the bonds, so a formally empty shell has one too.", "Energies are from the valence-band top, and states are counted down to −12 eV, or −17 for Sc 3d, Te 5s and Te 5p. A shell may have gaps between its marks, so its centre is a mean and needn't be a level. Weight in a distant band can pull a mark far out, and the centre too.", "The shares of the highest filled and the lowest empty state are means over any states that are degenerate with them. Those within 0.3 eV can differ, since a flatter band nearby can outweigh that state.", "The rest of the states lies in shells that aren't named, such as most elements' outer s, or in no orbital, as between the atoms. Most metals' empty p shells aren't projected on, so their neighbours' counts and shares take in part of that weight.", "The d shell of Sc is wide enough to take in part of the neighbours' states, so its weight in the filled states can be too high.", "These states are calculated without spin–orbit coupling, which would split Te 5p.", "The remaining notes are on the crystal's structure and ground state.", "r²SCAN+rVV10 puts Cu's and Ag's filled d levels too high, so such a compound's gap is typically 0.6 to 1.1 eV too narrow, and can close."], "caution": "The crystal's structure or ground state is in some doubt; see the notes after the results.", "structure": {"cell": {"a": 6.884, "c": 4.455}, "sites": [["Ag", "2a", 0, 0, 0], ["Sc", "2c", 0, 0.5, 0.1934], ["Te", "4e", 0.2005, 0.7005, 0.7058]], "relaxed_in": "r²SCAN+rVV10", "starting_structure": "a calculated one, made by putting other elements into a structure from the Materials Project or the Crystallography Open Database and relaxing it with the learned potential PET-OMat"}, "values": {"filled_shells": {"Ag 4d": {"electrons_per_atom": 9.9, "centre_eV": -4.54, "lower_mark_eV": -5.2, "upper_mark_eV": -2.9}, "Sc 3d": {"electrons_per_atom": 1.7, "centre_eV": -2.74, "lower_mark_eV": null, "upper_mark_eV": -1.1}, "Te 5s": {"electrons_per_atom": 1.8, "centre_eV": -11.5, "lower_mark_eV": -12.0, "upper_mark_eV": -9.3}, "Te 5p": {"electrons_per_atom": 4.7, "centre_eV": -3.02, "lower_mark_eV": -5.2, "upper_mark_eV": -1.0}}, "shares_within_0.3_eV_of_the_valence_band_top_percent": {"Te 5p": 81, "Ag 4d": 11, "Sc 3d": 3, "the rest": 5}, "shares_within_0.3_eV_of_the_conduction_band_bottom_percent": {"Sc 3d": 85, "Te 5p": 4, "Ag 4d": 1, "the rest": 10}, "shares_of_the_highest_filled_state_percent": {"Te 5p": 84, "Ag 4d": 11, "Sc 3d": 1, "the rest": 4}, "shares_of_the_lowest_empty_state_percent": {"Sc 3d": 79, "Te 5s": 1, "Te 5p": 1, "Ag 4d": 1, "the rest": 18}}, "ground_state": {"method": "r²SCAN+rVV10", "program": "our DFT code", "energy_above_hull_meV_per_atom": 18, "magnetic_order": "none"}, "notes_on_the_results": {"notes": ["Part of Sc 3d lies far down, among the s bands, which pull its lower mark down to −7.3 eV, so that isn't given as a value.", "The remaining notes are on the crystal's structure and ground state.", "Another structure of this formula, one built by analogy with a form of AgScSe₂, in space group P-3m1, lies 14 meV per atom below the crystal."]}, "run_times": {"this_property": ["Our DFT code, r²SCAN+rVV10 single point with density of states (8 atoms, 175 k-points, 832-point k-mesh for the density of states): 22 s on 16 vCPUs (AMD EPYC)."]}}